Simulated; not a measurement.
{"formula": "Li2MgSi", "space_group": "P-43m", "property": "point defect", "of": {"defect": "interstitial Li"}, "method": {"name": "DD-RSH-CAM supercell at one k-point, with the atoms held where r²SCAN left them after a search in PBEsol, and corrected for its size", "program": "VASP 6.6.1, with our DFT code for the band gap and the permittivities, and pydefect 0.10.1 for the correction"}, "notes": ["Only its likeliest places were calculated, so a lower one may have been missed. Only the nearest neighbours are listed, so longer bonds may be left out.", "A shallow level's depth isn't the hybrid's own, since the model takes its mass and permittivity from the study in r²SCAN.", "The remaining notes are on the crystal's structure and ground state.", "A real form can lie above another if it is made at high pressure or temperature. DFT can also misrank two forms, as r²SCAN puts rutile above anatase, and hcp Co above bcc."], "caution": "Some of these results are doubtful; see the notes after them.", "values": {"host_band_gap_eV": 0.44, "stable_charges": [1, 0], "transition_levels": [{"charges": "+1/0", "above_valence_band_eV": 0.43, "below_conduction_band_eV": 0.02, "kind": "shallow donor"}]}, "structure": {"cell": {"a": 6.348}, "sites": [["Li", "1a", 0, 0, 0], ["Li", "3d", 0.5, 0, 0], ["Li", "4e", 0.227, 0.227, 0.227], ["Mg", "1b", 0.5, 0.5, 0.5], ["Mg", "3c", 0, 0.5, 0.5], ["Si", "4e", 0.7526, 0.7526, 0.7526]], "relaxed_in": "r²SCAN", "starting_structure": "a calculated one from the Materials Project"}, "ground_state": {"method": "r²SCAN", "program": "our DFT code", "energy_above_hull_meV_per_atom": 7, "magnetic_order": "none"}, "notes_on_the_results": {"notes": ["Those differ slightly, which adds to the error of any difference between the runs, and can by itself fail a check.", "Charges from +1 to −1 were calculated, in a supercell of 64 atoms whose images lie 11.0 Å apart. There, at one mean-value k-point, away from Γ, VASP relaxed seven defect structures with PBEsol, and then, with r²SCAN, the best at each charge that the defect held. A relaxation stops, often at its first step in the second functional, once it is predicted to gain under 4 meV more in the first or 8 meV in the second, and that gain is counted. One that runs out of steps may have up to 50 meV left. The size correction (after Kumagai and Oba) uses a static permittivity of 25, from our DFT code's perturbation theory with r²SCAN. That functional gives this crystal a direct gap of only 0.46 eV, so the permittivity is a rough one, from a coarse k-mesh that avoids the points of high symmetry.", "VASP then ran DD-RSH-CAM on two of the defect's structures and on the perfect cell, with the atoms held. Those are the states that were stable in r²SCAN or might become so, and the hybrid hasn't tested any other charge. The valence-band top is the perfect cell's highest level, moved by r²SCAN's step from its k-point to the true top, and the gap of 0.4 eV is DD-RSH-CAM's by our DFT code. DD-RSH-CAM's share of exact exchange falls from 100% at short range to 7% at long range, which is the inverse of the crystal's electronic permittivity, and is half way between at 0.4 Å.", "As the Fermi level rises through the gap, the defect's charge goes from +1 to 0. (+1/0) is shallow: no deeper state of its electron was found, and a hydrogen-like model with a calculated band mass of 0.82 free-electron masses binds it by roughly 0.018 eV. No negative state was found to be stable in the gap.", "Counting from the valence-band top, the study from r²SCAN's energies, in HSE06's gap of 0.5 eV, has (+1/0) shallow, about 0.018 eV from the conduction-band bottom by a hydrogen-like model.", "At a charge of +1, it has 2 Li at 2.11 Å, 1 Mg at 2.49 Å and 1 Si at 2.54 Å, and one Li atom has moved 1.2 Å away from it.", "In DD-RSH-CAM some of the charge is in a band at a charge of 0, so that state is left out.", "These further numbers aren't settled. A state at a charge of 0 isn't counted, since some of the charge is in a band. If it is counted, then by DD-RSH-CAM's own states, at +1 and 0, (+1/0) lies 0.14 eV below the conduction-band bottom. The energy of so spread an electron depends on the cell. At its one k-point, the perfect crystal's lowest empty level lies 0.21 eV above the conduction-band bottom, and the electron gains up to 0.14 eV by exchange with itself.", "The remaining notes are on the crystal's structure and ground state.", "The crystal lies 7 meV per atom above another structure of this formula, one from our own calculations in space group P6_3mc.", "In r²SCAN, a gap as narrow as this crystal's is often half the real one, or less."], "on_the_method": {"known_error": "This sort of defect wasn't checked systematically, but donors' levels deeper than 0.1 eV were 0.4 eV from measured ones on average, and anion vacancies' 0.2 eV."}}, "run_times": {"this_property": ["Our DFT code, r²SCAN DFPT permittivity and Born charges with their ground state (16 atoms, 256 k-points, 18×18×18 k-mesh for the density and further k-points of its own for the field's response): 50 s on 16 vCPUs (AMD EPYC).", "Our DFT code, RPA@r²SCAN dielectric matrix at one q-point with its ground state (16 atoms, 4 k-points, 1,067 empty bands, 150 eV screening cutoff): 22 s on 16 vCPUs (AMD EPYC).", "Our DFT code, DD-RSH-CAM single point (16 atoms, 54 k-points): 25 s on 16 vCPUs (AMD EPYC).", "Our DFT code, DD-RSH-CAM's screened stand-in single point with band energies (16 atoms, 54 k-points, bands at 2 k-points): 50 s on 16 vCPUs (AMD EPYC).", "Our DFT code, r²SCAN single point (16 atoms, 54 k-points): 8 s on 4 vCPUs (AMD EPYC).", "Our DFT code, HSE06 single point with band energies (16 atoms, 54 k-points, bands at 2 k-points): 37 s on 16 vCPUs (AMD EPYC).", "Our DFT code, r²SCAN single point with band energies (16 atoms, 5×5×5 k-mesh, bands at 4 k-points): 8 s on 4 vCPUs (AMD EPYC).", "Our DFT code, r²SCAN DFPT permittivity and Born charges with their ground state (16 atoms, 32 k-points): 2.0 min on 4 vCPUs (AMD EPYC).", "Our DFT code, r²SCAN DFPT Γ-point phonons with their ground state (16 atoms, 32 k-points): 2.8 min on 16 vCPUs (AMD EPYC).", "pydefect, finite-size charge corrections, 7 runs: 2 to 3 s each on 4 vCPUs (AMD EPYC), summing to 18 s.", "Its runs, timed or not, include those on the perfect crystal, and the semilocal search for the defect's structures."]}}